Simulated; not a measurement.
{"formula": "YbPtSi", "space_group": "Pnma", "property": "optical response and colour of a metal", "method": {"name": "r²SCAN", "program": "dft", "known_error": "In our tests on 21 metals, its reflectance near 633 nm missed the measured one by 4 percentage points in the median, but by 19 to 28 in copper, TiN and AuAl₂, and in an earlier test by 38 in VN."}, "notes": ["The spectrum is that of independent particles, without local fields or spin–orbit coupling. The free electrons' damping isn't calculated, but taken as 0.1 eV. The transitions between bands are smeared by 0.1 eV, and their lifetimes, which would smooth peaks and dips, are left out.", "A reflectance is a flat surface's at normal incidence, and the colour is that of its mirror reflection in daylight. They and ε are means over polarisations. The film is free-standing and has that mean ε, and the sunlight is AM1.5G. The sphere is far smaller than the wavelength, and a value for a range is a mean over photon energy.", "Correlation, which makes the electrons of a narrow f band heavier, is left out, so the real plasma energies are probably lower. r²SCAN misplaces the f levels of Yb, so the transitions from or to them are unreliable.", "The lowest plasmon is taken as the first energy at which ε₁ rises through zero with an ε₂ under 2, or under 5 if that zero is sharp. The strongest peak of energy loss can lie far higher. Over 8 eV ε₁ often grazes zero, so the plasmon can be many eV wide, and another zero could have counted. Its energy hasn't been tested against measurement.", "The remaining notes are on the crystal's structure and ground state.", "r²SCAN binds trivalent Yb too weakly, by about 0.6 eV for each Yb atom beyond its usual error, and divalent YbCl₂ by 0.4, in our tests against measurement. It also puts Yb's filled 4f levels too high, which narrows the gap of a compound of divalent Yb or closes it."], "caution": "The crystal's structure or ground state is in some doubt; see the notes after the results.", "values": {"unscreened_plasma_energy_of_free_electrons_eV": 3.07, "least_unscreened_plasma_energy_over_polarisations_eV": 2.27, "polarisation_of_plasmon_and_onset": "along b", "lowest_plasmon_eV": 16.71, "interband_onset_eV": null, "reflectance_percent": {"450 nm": 41, "550 nm": 47, "633 nm": 49, "650 nm": 51}, "permittivity_at_633_nm": {"ε1": -1.3, "ε2": 12}, "interband_ε2": {"0.5 eV": 73, "0.75 eV": 55, "1 eV": 42, "1.25 eV": 23, "1.5 eV": 17, "2 eV": 12, "3 eV": 9.6, "5 eV": 7.8}, "plasmonic_quality_−ε1/ε2_at_633_nm": 0.1, "colour_CIELAB": {"L*": 74, "a*": -2, "b*": 5, "C*": 5}, "sunlight_absorbed_by_an_opaque_piece_percent": 43, "daylight_through_a_10_nm_film_percent": 34, "width_of_hyperbolic_range_eV": 0.0, "absorption_of_a_small_sphere_in_water_um2_per_um3": {"400 to 700 nm": 21, "700 to 1350 nm": 6.6}, "mean_interband_ε2_from_800_to_2500_nm": 40}, "structure": {"cell": {"a": 6.995, "b": 4.293, "c": 7.28}, "sites": [["Yb", "4c", 0.0047, 0.25, 0.1968], ["Pt", "4c", 0.3035, 0.25, 0.9107], ["Si", "4c", 0.1833, 0.25, 0.5855]], "relaxed_in": "r²SCAN", "starting_structure": "a calculated one from the Materials Project"}, "ground_state": {"method": "r²SCAN", "program": "dft", "energy_above_hull_meV_per_atom": 0, "magnetic_order": "none"}, "notes_on_the_results": {"notes": ["The free electrons' plasma energy is 3.07 eV (2.9 along a, 3.8 along b and 2.3 along c). The plasmon is given for light polarised along b, where the crystal conducts best. That polarisation's ε₁ first rises through zero at 2.77 eV, but with an ε₂ of 7.5 that is too damped to count as a plasmon. The lowest zero that is sharp, or has little loss, is the plasmon at 16.71 eV.", "For light polarised along b, the ε₂ of the transitions between bands is already over 1 at 0.3 eV, the lowest energy that is looked at, so no onset is given. A clear window, in which it stays under 1 just above the plasmon, is looked for only where the plasmon lies under 5 eV.", "At 633 nm, by axis, ε is 3.3 + 14i along a, −4.0 + 11i along b and −3.1 + 12i along c. Depending on the polarisation, it reflects 44% along a, 53% along b and 51% along c, a contrast of 8 points by the unrounded values.", "The absorption of a small sphere of it in water has no strong, clear peak between 0.5 and 5 eV, but rises to 51 μm² per μm³ by 5 eV. The sphere's plasmon needs ε₁ near −3.5 and a small ε₂.", "From 2.87 eV to 4.27 eV, ε₁ is negative for one polarisation and positive for another, and that is the widest of several such stretches. But to count as hyperbolic it has to be larger in size than ε₂ in both, and no such range is 0.05 eV wide. Within that stretch it comes nearest at 3.68 eV, where ε is 0.52 + 7.0i along a, 2.0 + 6.6i along b and −2.0 + 9.5i along c.", "The remaining notes are on the crystal's structure and ground state.", "Spin–orbit coupling takes the ground state's density of states at the Fermi level from 0.94 to 1.89 per eV per atom. So large a change may come from a sharp peak, and is then unreliable."]}, "run_times": {"this_property": ["r²SCAN single point with independent-particle optics (12 atoms, 300 k-points, 104 empty bands): 57 min on 4 vCPUs (AMD EPYC)."]}}